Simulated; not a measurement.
{"formula": "In2S3", "space_group": "Imm2", "property": "spin–orbit splittings at the band edges", "method": {"name": "r²SCAN with spin–orbit coupling", "program": "dft", "known_error": "In our tests on 11 semiconductors with no atom heavier than tellurium, r²SCAN's split-off energies were typically 5% under the measured ones (in Carrier and Wei, arXiv:cond-mat/0403409), while its gaps are usually too narrow, and its spin splittings have had only one test against measurement (Sakano et al., arXiv:1205.3005)."}, "notes": ["The bands, and so the gap, were made self-consistent with spin–orbit coupling, with no atom moved.", "Coordinates of k are in the reciprocal axes of the conventional cell.", "The remaining notes are on the crystal's structure and ground state.", "The gap in r²SCAN+rVV10 is typically 20 to 30% too narrow, by our tests."], "structure": {"cell": {"a": 3.944, "b": 11.964, "c": 5.482}, "sites": [["In", "4d", 0, 0.1565, 0], ["S", "2a", 0, 0, 0.2718], ["S", "4d", 0, 0.3409, 0.2165]], "relaxed_in": "r²SCAN+rVV10", "starting_structure": "a calculated one from the Alexandria database"}, "values": {"r²SCAN_gap_without_the_coupling_eV": 1.23, "r²SCAN_gap_with_the_coupling_eV": 1.23, "valence_top_at": "zone-boundary point k = (0, 1, 0)", "conduction_bottom_at": "Γ", "valence_spin_splitting_meV": 0, "valence_spin_splitting_coefficient_α_eV_Å": "under 0.05", "conduction_spin_splitting_meV": 0, "conduction_spin_splitting_coefficient_α_eV_Å": "under 0.05"}, "measured": ["Measured on In2S3 (β, I41/amd): band gap 2.0 eV.", "Measured on In2S3 (beta, tetragonal, I41/amd): band gap 2.0 eV (single crystal, optical absorption)."], "ground_state": {"method": "r²SCAN+rVV10", "program": "dft", "energy_above_hull_meV_per_atom": 69, "magnetic_order": "none"}, "notes_on_the_results": {"notes": ["Without the coupling, neither edge is a threefold level that lies clear of the other bands, so no split-off energy is given.", "Spins at the valence edge: the band's two branches lie within 1 meV of each other. Near the zone-boundary point k = (0, 1, 0) they have no splitting that is linear in k, or one with a coefficient under 0.05 eV Å. The fit gives about 0.006, which is too small to be resolved here.", "Spins at the conduction edge: the band's two branches lie within 1 meV of each other. Near Γ they have no splitting that is linear in k, or one with a coefficient under 0.05 eV Å. The fit gives about 0.026, which is too small to be resolved here.", "The remaining notes are on the crystal's structure and ground state.", "The crystal lies 69 meV per atom above another structure of this formula, a measured one (COD 4000813) in space group I4_1/amd."]}, "run_times": {"this_property": ["r²SCAN single point, 2 runs (5 atoms): 6 s (72 k-points) and 9 s (320 k-points) on 4 vCPUs (AMD EPYC).", "r²SCAN single point with band energies, 2 runs (5 atoms, 72 k-points): 5 s (bands at 8 k-points) and 10 s (bands at 96 k-points) on 4 vCPUs (AMD EPYC).", "r²SCAN+SOC single point with band energies (5 atoms, 72 k-points, with a search for the band edges over many further k-points): 16 s on 16 vCPUs (AMD EPYC).", "Together these used 6.3 vCPU-minutes."]}}